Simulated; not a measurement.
{"material": "amorphous Ba₀.₈Y₀.₂O₁.₁ on GaN", "family": "amorphous insulators on GaN and silicon carbide", "design": {"channel": "GaN", "host": "Ba", "guest": "Y", "share": 0.2, "nitrogen": 0}, "what": "one periodic stack of amorphous Ba₀.₈Y₀.₂O₁.₁ and GaN(0001), with two interfaces", "formula": "Ba40Ga120Y10H18N120O64", "method": "Quenched from the melt with the learned potential PET-MAD, and partly relaxed in r²SCAN with the channel's inner planes held. The barriers use this stack's line-up, HSE06 edges for the channel, and dielectric-dependent PBE0 edges for the vibrating glass. The channel is two mirrored halves, whose backs are capped with hydrogen and face each other across a gap.", "check_against_measurements": {"summary": "Barriers for holes were compared with 18 photoemission values from three groups, mostly of simple oxides on GaN. A change of insulator within one group's values was 0.63 eV off, against 1.03 eV for predicting no change, but among the metal oxides alone it was hardly better than predicting no change. Barriers for electrons failed the same check (1.6 eV off, no better than no change), and oxynitrides, the interface's own dipole and the other properties are unchecked.", "properties": {"barrier for holes": {"bar": "missed, with an error in a change of 0.63 eV, where 0.5 was allowed and predicting no change gives 1.03", "least_change_taken_as_resolved": "0.65 eV"}}, "failed": {"barrier for electrons": "an error in a change of 1.63 eV, against a bar of 0.50 and 1.60 for predicting no change"}}, "known_limit": "Against 12 measured cases on GaN and SiC, ten of this method's conduction edges were within about 0.8 eV, as often high as low. MgO's was about 3 eV too low, and that of an oxide of Al and Ti 1.5 eV too high. So a change in the barrier for electrons between insulators was no better than predicting none.", "caveats": ["By our own rule, a cell is partly crystallised if its cations' strongest Bragg peak is over half a perfect crystal's. Glassy ones have 0.15 to 0.4 of it, and some lie between.", "The hybrid's gaps of these glasses can miss those of real films by about 2 eV either way. Silica's is 9.9 eV against a measured 8.9 (Afanas'ev and Stesmans, 2000), and MgO's barriers on GaN are 2.3 eV for holes and 0.1 for electrons, against a measured 1.2 and 2.8 (Supardan and colleagues, 2019)."], "quench_ps": 13.8, "partly_crystallised": false, "strongest_bragg_peak_of_the_cations": 0.221, "barriers_ev": {"electrons": 0.961, "holes": -0.019}, "r2scan_gap_at_one_k_point_ev": 1.364, "largest_force_left_ev_angstrom": 0.06, "structure_from_learned_potential": {"lattice_angstrom": [[9.567, 5.524, 0.0], [-9.567, 5.524, 0.0], [0.0, 0.0, 57.666]], "sites_fractional": [["Ga", 0.0002, 0.5088, 0.4791], ["Ga", 0.1686, 0.8354, 0.4895], ["Ga", 0.9976, 0.9989, 0.4766], ["Ga", 0.1446, 0.319, 0.4852], ["Ga", 0.3228, 0.653, 0.4879], ["Ga", 0.325, 0.1644, 0.4887], ["Ga", 0.4945, 0.4918, 0.4876], ["Ga", 0.6659, 0.8374, 0.4888], ["Ga", 0.5016, 0.0046, 0.49], ["Ga", 0.679, 0.3328, 0.4878], ["Ga", 0.8287, 0.6714, 0.4876], ["Ga", 0.8527, 0.1738, 0.4849], ["N", 0.1689, 0.6735, 0.4749], ["N", 0.3334, 0.0019, 0.477], ["N", 0.1649, 0.1669, 0.4735], ["N", 0.3236, 0.4858, 0.4761], ["N", 0.4931, 0.8295, 0.478], ["N", 0.5032, 0.3273, 0.4773], ["N", 0.6593, 0.666, 0.4763], ["N", 0.8296, 0.9987, 0.4739], ["N", 0.6751, 0.1634, 0.4764], ["N", 0.8319, 0.5074, 0.4749], ["N", 0.0002, 0.832, 0.4752], ["N", 0.9994, 0.344, 0.4721], ["Ga", 0.17, 0.6702, 0.4409], ["Ga", 0.3339, 0.0005, 0.4428], ["Ga", 0.1705, 0.1697, 0.4399], ["Ga", 0.3331, 0.499, 0.442], ["Ga", 0.4991, 0.8335, 0.4431], ["Ga", 0.5004, 0.3324, 0.4427], ["Ga", 0.6651, 0.6668, 0.4423], ["Ga", 0.8289, 0.9989, 0.44], ["Ga", 0.6664, 0.1655, 0.4422], ["Ga", 0.8303, 0.5003, 0.4407], ["Ga", 0.0005, 0.8291, 0.4409], ["Ga", 0.0001, 0.3334, 0.4392], ["N", 0.0, 0.5, 0.4304], ["N", 0.1667, 0.8333, 0.4304], ["N", 0.0, 0.0, 0.4304], ["N", 0.1667, 0.3333, 0.4304], ["N", 0.3333, 0.6667, 0.4304], ["N", 0.3333, 0.1667, 0.4304], ["N", 0.5, 0.5, 0.4304], ["N", 0.6667, 0.8333, 0.4304], ["N", 0.5, 0.0, 0.4304], ["N", 0.6667, 0.3333, 0.4304], ["N", 0.8333, 0.6667, 0.4304], ["N", 0.8333, 0.1667, 0.4304], ["Ga", 0.0, 0.5, 0.3965], ["Ga", 0.1667, 0.8333, 0.3965], ["Ga", 0.0, 0.0, 0.3965], ["Ga", 0.1667, 0.3333, 0.3965], ["Ga", 0.3333, 0.6667, 0.3965], ["Ga", 0.3333, 0.1667, 0.3965], ["Ga", 0.5, 0.5, 0.3965], ["Ga", 0.6667, 0.8333, 0.3965], ["Ga", 0.5, 0.0, 0.3965], ["Ga", 0.6667, 0.3333, 0.3965], ["Ga", 0.8333, 0.6667, 0.3965], ["Ga", 0.8333, 0.1667, 0.3965], ["N", 0.1667, 0.6667, 0.3854], ["N", 0.3333, 1.0, 0.3854], ["N", 0.1667, 0.1667, 0.3854], ["N", 0.3333, 0.5, 0.3854], ["N", 0.5, 0.8333, 0.3854], ["N", 0.5, 0.3333, 0.3854], ["N", 0.6667, 0.6667, 0.3854], ["N", 0.8333, 1.0, 0.3854], ["N", 0.6667, 0.1667, 0.3854], ["N", 0.8333, 0.5, 0.3854], ["N", 0.0, 0.8333, 0.3854], ["N", 1.0, 0.3333, 0.3854], ["Ga", 0.1667, 0.6667, 0.3514], ["Ga", 0.3333, 1.0, 0.3514], ["Ga", 0.1667, 0.1667, 0.3514], ["Ga", 0.3333, 0.5, 0.3514], ["Ga", 0.5, 0.8333, 0.3514], ["Ga", 0.5, 0.3333, 0.3514], ["Ga", 0.6667, 0.6667, 0.3514], ["Ga", 0.8333, 1.0, 0.3514], ["Ga", 0.6667, 0.1667, 0.3514], ["Ga", 0.8333, 0.5, 0.3514], ["Ga", 0.0, 0.8333, 0.3514], ["Ga", 1.0, 0.3333, 0.3514], ["N", 0.0, 0.5, 0.3403], ["N", 0.1667, 0.8333, 0.3403], ["N", 0.0, 0.0, 0.3403], ["N", 0.1667, 0.3333, 0.3403], ["N", 0.3333, 0.6667, 0.3403], ["N", 0.3333, 0.1667, 0.3403], ["N", 0.5, 0.5, 0.3403], ["N", 0.6667, 0.8333, 0.3403], ["N", 0.5, 0.0, 0.3403], ["N", 0.6667, 0.3333, 0.3403], ["N", 0.8333, 0.6667, 0.3403], ["N", 0.8333, 0.1667, 0.3403], ["Ga", 0.0, 0.5, 0.3064], ["Ga", 0.1667, 0.8333, 0.3064], ["Ga", 0.0, 0.0, 0.3064], ["Ga", 0.1667, 0.3333, 0.3064], ["Ga", 0.3333, 0.6667, 0.3064], ["Ga", 0.3333, 0.1667, 0.3064], ["Ga", 0.5, 0.5, 0.3064], ["Ga", 0.6667, 0.8333, 0.3064], ["Ga", 0.5, 0.0, 0.3064], ["Ga", 0.6667, 0.3333, 0.3064], ["Ga", 0.8333, 0.6667, 0.3064], ["Ga", 0.8333, 0.1667, 0.3064], ["N", 0.1667, 0.6667, 0.2953], ["N", 0.3333, 1.0, 0.2953], ["N", 0.1667, 0.1667, 0.2953], ["N", 0.3333, 0.5, 0.2953], ["N", 0.5, 0.8333, 0.2953], ["N", 0.5, 0.3333, 0.2953], ["N", 0.6667, 0.6667, 0.2953], ["N", 0.8333, 1.0, 0.2953], ["N", 0.6667, 0.1667, 0.2953], ["N", 0.8333, 0.5, 0.2953], ["N", 0.0, 0.8333, 0.2953], ["N", 1.0, 0.3333, 0.2953], ["H", 0.3333, 1.0, 0.2776], ["H", 0.1667, 0.1667, 0.2776], ["H", 0.3333, 0.5, 0.2776], ["H", 0.5, 0.8333, 0.2776], ["H", 0.6667, 0.6667, 0.2776], ["H", 0.6667, 0.1667, 0.2776], ["H", 0.8333, 0.5, 0.2776], ["H", 0.0, 0.8333, 0.2776], ["H", 1.0, 0.3333, 0.2776], ["Ga", 0.0009, 0.4997, 0.0091], ["Ga", 0.1468, 0.8231, 0.0018], ["Ga", 0.0033, 0.0135, 0.9984], ["Ga", 0.1738, 0.3555, 0.0024], ["Ga", 0.3219, 0.6437, 0.0001], ["Ga", 0.3366, 0.1677, 0.9963], ["Ga", 0.5021, 0.4995, 0.9968], ["Ga", 0.6711, 0.8321, 0.9965], ["Ga", 0.4876, 0.9885, 0.997], ["Ga", 0.6717, 0.3439, 0.9986], ["Ga", 0.8577, 0.6768, 0.0018], ["Ga", 0.8275, 0.1683, 0.9983], ["N", 0.1694, 0.6686, 0.0121], ["N", 0.3231, 0.9934, 0.0093], ["N", 0.1727, 0.1807, 0.0093], ["N", 0.3479, 0.5024, 0.0138], ["N", 0.4949, 0.8222, 0.0084], ["N", 0.5009, 0.3334, 0.0097], ["N", 0.6776, 0.6666, 0.0085], ["N", 0.8303, 0.0033, 0.0099], ["N", 0.6579, 0.1646, 0.0091], ["N", 0.8361, 0.5029, 0.0134], ["N", 0.002, 0.8519, 0.0137], ["N", 0.9952, 0.3293, 0.0125], ["Ga", 0.1705, 0.6701, 0.0465], ["Ga", 0.3332, 0.0008, 0.044], ["Ga", 0.1683, 0.1676, 0.0439], ["Ga", 0.3363, 0.5006, 0.0463], ["Ga", 0.5005, 0.8324, 0.0435], ["Ga", 0.4991, 0.3335, 0.0437], ["Ga", 0.6668, 0.6665, 0.0436], ["Ga", 0.8329, 0.9996, 0.044], ["Ga", 0.6651, 0.1663, 0.0437], ["Ga", 0.8301, 0.4996, 0.0467], ["Ga", 0.0001, 0.8362, 0.0463], ["Ga", 0.9987, 0.329, 0.0464], ["N", 0.0, 0.5, 0.0561], ["N", 0.1667, 0.8333, 0.0561], ["N", 0.0, 0.0, 0.0561], ["N", 0.1667, 0.3333, 0.0561], ["N", 0.3333, 0.6667, 0.0561], ["N", 0.3333, 0.1667, 0.0561], ["N", 0.5, 0.5, 0.0561], ["N", 0.6667, 0.8333, 0.0561], ["N", 0.5, 0.0, 0.0561], ["N", 0.6667, 0.3333, 0.0561], ["N", 0.8333, 0.6667, 0.0561], ["N", 0.8333, 0.1667, 0.0561], ["Ga", 0.0, 0.5, 0.0901], ["Ga", 0.1667, 0.8333, 0.0901], ["Ga", 0.0, 0.0, 0.0901], ["Ga", 0.1667, 0.3333, 0.0901], ["Ga", 0.3333, 0.6667, 0.0901], ["Ga", 0.3333, 0.1667, 0.0901], ["Ga", 0.5, 0.5, 0.0901], ["Ga", 0.6667, 0.8333, 0.0901], ["Ga", 0.5, 0.0, 0.0901], ["Ga", 0.6667, 0.3333, 0.0901], ["Ga", 0.8333, 0.6667, 0.0901], ["Ga", 0.8333, 0.1667, 0.0901], ["N", 0.1667, 0.6667, 0.1012], ["N", 0.3333, 1.0, 0.1012], ["N", 0.1667, 0.1667, 0.1012], ["N", 0.3333, 0.5, 0.1012], ["N", 0.5, 0.8333, 0.1012], ["N", 0.5, 0.3333, 0.1012], ["N", 0.6667, 0.6667, 0.1012], ["N", 0.8333, 1.0, 0.1012], ["N", 0.6667, 0.1667, 0.1012], ["N", 0.8333, 0.5, 0.1012], ["N", 0.0, 0.8333, 0.1012], ["N", 1.0, 0.3333, 0.1012], ["Ga", 0.1667, 0.6667, 0.1351], ["Ga", 0.3333, 1.0, 0.1351], ["Ga", 0.1667, 0.1667, 0.1351], ["Ga", 0.3333, 0.5, 0.1351], ["Ga", 0.5, 0.8333, 0.1351], ["Ga", 0.5, 0.3333, 0.1351], ["Ga", 0.6667, 0.6667, 0.1351], ["Ga", 0.8333, 1.0, 0.1351], ["Ga", 0.6667, 0.1667, 0.1351], ["Ga", 0.8333, 0.5, 0.1351], ["Ga", 0.0, 0.8333, 0.1351], ["Ga", 1.0, 0.3333, 0.1351], ["N", 0.0, 0.5, 0.1462], ["N", 0.1667, 0.8333, 0.1462], ["N", 0.0, 0.0, 0.1462], ["N", 0.1667, 0.3333, 0.1462], ["N", 0.3333, 0.6667, 0.1462], ["N", 0.3333, 0.1667, 0.1462], ["N", 0.5, 0.5, 0.1462], ["N", 0.6667, 0.8333, 0.1462], ["N", 0.5, 0.0, 0.1462], ["N", 0.6667, 0.3333, 0.1462], ["N", 0.8333, 0.6667, 0.1462], ["N", 0.8333, 0.1667, 0.1462], ["Ga", 0.0, 0.5, 0.1802], ["Ga", 0.1667, 0.8333, 0.1802], ["Ga", 0.0, 0.0, 0.1802], ["Ga", 0.1667, 0.3333, 0.1802], ["Ga", 0.3333, 0.6667, 0.1802], ["Ga", 0.3333, 0.1667, 0.1802], ["Ga", 0.5, 0.5, 0.1802], ["Ga", 0.6667, 0.8333, 0.1802], ["Ga", 0.5, 0.0, 0.1802], ["Ga", 0.6667, 0.3333, 0.1802], ["Ga", 0.8333, 0.6667, 0.1802], ["Ga", 0.8333, 0.1667, 0.1802], ["N", 0.1667, 0.6667, 0.1913], ["N", 0.3333, 1.0, 0.1913], ["N", 0.1667, 0.1667, 0.1913], ["N", 0.3333, 0.5, 0.1913], ["N", 0.5, 0.8333, 0.1913], ["N", 0.5, 0.3333, 0.1913], ["N", 0.6667, 0.6667, 0.1913], ["N", 0.8333, 1.0, 0.1913], ["N", 0.6667, 0.1667, 0.1913], ["N", 0.8333, 0.5, 0.1913], ["N", 0.0, 0.8333, 0.1913], ["N", 1.0, 0.3333, 0.1913], ["H", 0.3333, 1.0, 0.2089], ["H", 0.1667, 0.1667, 0.2089], ["H", 0.3333, 0.5, 0.2089], ["H", 0.5, 0.8333, 0.2089], ["H", 0.6667, 0.6667, 0.2089], ["H", 0.6667, 0.1667, 0.2089], ["H", 0.8333, 0.5, 0.2089], ["H", 0.0, 0.8333, 0.2089], ["H", 1.0, 0.3333, 0.2089], ["O", 0.9955, 0.2161, 0.5099], ["O", 0.3161, 0.0152, 0.6836], ["O", 0.4638, 0.2049, 0.5886], ["O", 0.1479, 0.8224, 0.5207], ["O", 0.9417, 0.7085, 0.6744], ["O", 0.3602, 0.8652, 0.7509], ["Ba", 0.0195, 0.5348, 0.6049], ["Ba", 0.2826, 0.0893, 0.8448], ["O", 0.7018, 0.5549, 0.5635], ["Ba", 0.3902, 0.6517, 0.7199], ["O", 0.4356, 0.749, 0.6349], ["O", 0.0192, 0.0303, 0.9669], ["Ba", 0.0701, 0.6074, 0.8265], ["O", 0.7552, 0.9744, 0.6192], ["O", 0.6922, 0.8378, 0.9646], ["O", 0.1601, 0.7174, 0.5762], ["O", 0.6188, 0.3885, 0.7567], ["Ba", 0.9643, 0.2423, 0.7899], ["O", 0.1821, 0.0542, 0.7264], ["Ba", 0.3784, 0.3188, 0.7374], ["Ba", 0.0166, 0.9611, 0.531], ["O", 0.7732, 0.3468, 0.6887], ["O", 0.5214, 0.7055, 0.5645], ["Ba", 0.103, 0.653, 0.7625], ["Ba", 0.3284, 0.5047, 0.6623], ["Ba", 0.3485, 0.4502, 0.7908], ["O", 0.6863, 0.0072, 0.9204], ["Ba", 0.2704, 0.8146, 0.6582], ["O", 0.4872, 0.4828, 0.5196], ["O", 0.9862, 0.4733, 0.8627], ["Ba", 0.8823, 0.2514, 0.6594], ["O", 0.8432, 0.1988, 0.9667], ["O", 0.0774, 0.5072, 0.6628], ["Y", 0.02, 0.0149, 0.7544], ["O", 0.8665, 0.9785, 0.785], ["Y", 0.5383, 0.1793, 0.6813], ["O", 0.7919, 0.3327, 0.5711], ["O", 0.2078, 0.7282, 0.7052], ["O", 0.7638, 0.2133, 0.7636], ["Ba", 0.1499, 0.9108, 0.9458], ["Ba", 0.2329, 0.3884, 0.5399], ["Ba", 0.7583, 0.7793, 0.5929], ["O", 0.9905, 0.9816, 0.5738], ["Y", 0.8509, 0.0401, 0.9457], ["O", 0.8324, 0.693, 0.5188], ["Ba", 0.9945, 0.4933, 0.9536], ["O", 0.4125, 0.247, 0.8094], ["Ba", 0.6488, 0.9323, 0.7606], ["O", 0.187, 0.2531, 0.6336], ["O", 0.9035, 0.5364, 0.7307], ["O", 0.06, 0.8626, 0.7697], ["O", 0.2739, 0.1704, 0.5189], ["O", 0.0171, 0.1668, 0.9187], ["Ba", 0.7634, 0.1505, 0.5399], ["Ba", 0.3852, 0.5756, 0.5997], ["O", 0.1632, 0.2321, 0.7677], ["Ba", 0.6182, 0.1934, 0.9441], ["Ba", 0.9278, 0.5662, 0.5433], ["O", 0.2085, 0.8906, 0.8191], ["Ba", 0.3522, 0.7951, 0.5441], ["O", 0.5538, 0.7229, 0.682], ["Y", 0.7238, 0.3161, 0.7346], ["O", 0.8835, 0.6716, 0.615], ["O", 0.2599, 0.0013, 0.6272], ["O", 0.29, 0.3987, 0.7025], ["O", 0.7044, 0.8715, 0.5198], ["Ba", 0.7617, 0.65, 0.7608], ["Y", 0.6375, 0.8822, 0.6538], ["Ba", 0.3144, 0.0193, 0.7831], ["O", 0.4641, 0.298, 0.6613], ["Ba", 0.792, 0.789, 0.6993], ["O", 0.7477, 0.3306, 0.6237], ["O", 0.8644, 0.9756, 0.6687], ["O", 0.1471, 0.5019, 0.7944], ["Ba", 0.5082, 0.2658, 0.54], ["O", 0.7411, 0.3451, 0.5176], ["O", 0.4607, 0.9629, 0.9658], ["Ba", 0.9967, 0.8905, 0.6421], ["O", 0.8514, 0.5856, 0.7999], ["O", 0.8216, 0.9105, 0.7358], ["Y", 0.3017, 0.948, 0.7202], ["O", 0.514, 0.157, 0.7193], ["O", 0.4802, 0.51, 0.9655], ["Ba", 0.2019, 0.9505, 0.5852], ["O", 0.0341, 0.9894, 0.8524], ["Ba", 0.7241, 0.5056, 0.6499], ["Ba", 0.0105, 0.6445, 0.8962], ["Y", 0.3709, 0.2402, 0.6271], ["O", 0.515, 0.0372, 0.5215], ["O", 0.7209, 0.4098, 0.969], ["Y", 0.9919, 0.5724, 0.6939], ["O", 0.9979, 0.7157, 0.9768], ["Ba", 0.1821, 0.1524, 0.6856], ["O", 0.5325, 0.4622, 0.6155], ["O", 0.5934, 0.0511, 0.659], ["Y", 0.6652, 0.4035, 0.5924], ["O", 0.1581, 0.3996, 0.58], ["O", 0.203, 0.4905, 0.9773], ["Ba", 0.4552, 0.7859, 0.9404], ["O", 0.8508, 0.414, 0.9172], ["O", 0.34, 0.1634, 0.9645], ["O", 0.9209, 0.7993, 0.9173], ["O", 0.1844, 0.7064, 0.9283], ["Ba", 0.0064, 0.1782, 0.6005], ["Ba", 0.5791, 0.0702, 0.6137], ["Ba", 0.2351, 0.2992, 0.949], ["O", 0.4981, 0.6042, 0.7568], ["Ba", 0.9471, 0.8516, 0.8135], ["O", 0.2617, 0.5941, 0.5173], ["Ba", 0.7301, 0.6294, 0.9489], ["Ba", 0.666, 0.3384, 0.7975], ["Y", 0.637, 0.6635, 0.538], ["Ba", 0.9067, 0.957, 0.8902], ["Ba", 0.8857, 0.2688, 0.8912]]}, "structure_after_r2scan": {"lattice_angstrom": [[9.567, 5.524, 0.0], [-9.567, 5.524, 0.0], [0.0, 0.0, 57.666]], "sites_fractional": [["Ga", 0.0007, 0.5073, 0.48], ["Ga", 0.1705, 0.8349, 0.4893], ["Ga", 0.9974, 0.9996, 0.4782], ["Ga", 0.1459, 0.3206, 0.4855], ["Ga", 0.3207, 0.6506, 0.4877], ["Ga", 0.3266, 0.165, 0.4891], ["Ga", 0.4943, 0.4915, 0.4879], ["Ga", 0.6628, 0.8337, 0.4891], ["Ga", 0.5019, 0.0041, 0.4902], ["Ga", 0.6789, 0.3323, 0.4882], ["Ga", 0.8295, 0.6714, 0.4879], ["Ga", 0.8519, 0.1732, 0.4853], ["N", 0.1683, 0.6722, 0.4747], ["N", 0.3344, 0.0026, 0.4769], ["N", 0.1651, 0.167, 0.474], ["N", 0.3245, 0.4858, 0.4759], ["N", 0.4915, 0.828, 0.4779], ["N", 0.5037, 0.3275, 0.4773], ["N", 0.66, 0.6649, 0.4763], ["N", 0.8286, 0.9971, 0.4744], ["N", 0.6752, 0.1634, 0.4764], ["N", 0.8328, 0.5069, 0.4752], ["N", 0.0009, 0.8328, 0.4755], ["N", 0.9993, 0.3427, 0.4723], ["Ga", 0.1695, 0.6698, 0.441], ["Ga", 0.3342, 0.0008, 0.443], ["Ga", 0.17, 0.1692, 0.4404], ["Ga", 0.3331, 0.4987, 0.442], ["Ga", 0.4987, 0.8333, 0.4432], ["Ga", 0.5004, 0.3323, 0.4429], ["Ga", 0.6651, 0.6666, 0.4425], ["Ga", 0.8293, 0.9987, 0.4405], ["Ga", 0.6665, 0.1654, 0.4424], ["Ga", 0.8307, 0.5005, 0.4411], ["Ga", 0.0006, 0.83, 0.4413], ["Ga", 0.0001, 0.3335, 0.4394], ["N", 0.0, 0.5, 0.4304], ["N", 0.1667, 0.8333, 0.4304], ["N", 0.0, 0.0, 0.4304], ["N", 0.1667, 0.3333, 0.4304], ["N", 0.3333, 0.6667, 0.4304], ["N", 0.3333, 0.1667, 0.4304], ["N", 0.5, 0.5, 0.4304], ["N", 0.6667, 0.8333, 0.4304], ["N", 0.5, 0.0, 0.4304], ["N", 0.6667, 0.3333, 0.4304], ["N", 0.8333, 0.6667, 0.4304], ["N", 0.8333, 0.1667, 0.4304], ["Ga", 0.0, 0.5, 0.3965], ["Ga", 0.1667, 0.8333, 0.3965], ["Ga", 0.0, 0.0, 0.3965], ["Ga", 0.1667, 0.3333, 0.3965], ["Ga", 0.3333, 0.6667, 0.3965], ["Ga", 0.3333, 0.1667, 0.3965], ["Ga", 0.5, 0.5, 0.3965], ["Ga", 0.6667, 0.8333, 0.3965], ["Ga", 0.5, 0.0, 0.3965], ["Ga", 0.6667, 0.3333, 0.3965], ["Ga", 0.8333, 0.6667, 0.3965], ["Ga", 0.8333, 0.1667, 0.3965], ["N", 0.1667, 0.6667, 0.3854], ["N", 0.3333, 1.0, 0.3854], ["N", 0.1667, 0.1667, 0.3854], ["N", 0.3333, 0.5, 0.3854], ["N", 0.5, 0.8333, 0.3854], ["N", 0.5, 0.3333, 0.3854], ["N", 0.6667, 0.6667, 0.3854], ["N", 0.8333, 1.0, 0.3854], ["N", 0.6667, 0.1667, 0.3854], ["N", 0.8333, 0.5, 0.3854], ["N", 0.0, 0.8333, 0.3854], ["N", 1.0, 0.3333, 0.3854], ["Ga", 0.1667, 0.6667, 0.3514], ["Ga", 0.3333, 1.0, 0.3514], ["Ga", 0.1667, 0.1667, 0.3514], ["Ga", 0.3333, 0.5, 0.3514], ["Ga", 0.5, 0.8333, 0.3514], ["Ga", 0.5, 0.3333, 0.3514], ["Ga", 0.6667, 0.6667, 0.3514], ["Ga", 0.8333, 1.0, 0.3514], ["Ga", 0.6667, 0.1667, 0.3514], ["Ga", 0.8333, 0.5, 0.3514], ["Ga", 0.0, 0.8333, 0.3514], ["Ga", 1.0, 0.3333, 0.3514], ["N", 0.0, 0.5, 0.3403], ["N", 0.1667, 0.8333, 0.3403], ["N", 0.0, 0.0, 0.3403], ["N", 0.1667, 0.3333, 0.3403], ["N", 0.3333, 0.6667, 0.3403], ["N", 0.3333, 0.1667, 0.3403], ["N", 0.5, 0.5, 0.3403], ["N", 0.6667, 0.8333, 0.3403], ["N", 0.5, 0.0, 0.3403], ["N", 0.6667, 0.3333, 0.3403], ["N", 0.8333, 0.6667, 0.3403], ["N", 0.8333, 0.1667, 0.3403], ["Ga", 0.0, 0.5, 0.3064], ["Ga", 0.1667, 0.8333, 0.3064], ["Ga", 0.0, 0.0, 0.3064], ["Ga", 0.1667, 0.3333, 0.3064], ["Ga", 0.3333, 0.6667, 0.3064], ["Ga", 0.3333, 0.1667, 0.3064], ["Ga", 0.5, 0.5, 0.3064], ["Ga", 0.6667, 0.8333, 0.3064], ["Ga", 0.5, 0.0, 0.3064], ["Ga", 0.6667, 0.3333, 0.3064], ["Ga", 0.8333, 0.6667, 0.3064], ["Ga", 0.8333, 0.1667, 0.3064], ["N", 0.1667, 0.6667, 0.2953], ["N", 0.3333, 1.0, 0.2953], ["N", 0.1667, 0.1667, 0.2953], ["N", 0.3333, 0.5, 0.2953], ["N", 0.5, 0.8333, 0.2953], ["N", 0.5, 0.3333, 0.2953], ["N", 0.6667, 0.6667, 0.2953], ["N", 0.8333, 1.0, 0.2953], ["N", 0.6667, 0.1667, 0.2953], ["N", 0.8333, 0.5, 0.2953], ["N", 0.0, 0.8333, 0.2953], ["N", 1.0, 0.3333, 0.2953], ["H", 0.3333, 1.0, 0.2776], ["H", 0.1667, 0.1667, 0.2776], ["H", 0.3333, 0.5, 0.2776], ["H", 0.5, 0.8333, 0.2776], ["H", 0.6667, 0.6667, 0.2776], ["H", 0.6667, 0.1667, 0.2776], ["H", 0.8333, 0.5, 0.2776], ["H", 0.0, 0.8333, 0.2776], ["H", 1.0, 0.3333, 0.2776], ["Ga", 0.002, 0.5004, 0.0077], ["Ga", 0.1484, 0.8235, 0.0017], ["Ga", 0.0032, 0.0129, 0.9987], ["Ga", 0.1731, 0.3553, 0.0024], ["Ga", 0.3222, 0.6449, 0.0002], ["Ga", 0.3367, 0.1673, 0.9965], ["Ga", 0.5014, 0.4988, 0.997], ["Ga", 0.6711, 0.8315, 0.9967], ["Ga", 0.4884, 0.9884, 0.9973], ["Ga", 0.6719, 0.3433, 0.9988], ["Ga", 0.8579, 0.6766, 0.0017], ["Ga", 0.828, 0.1675, 0.9983], ["N", 0.1699, 0.6689, 0.0123], ["N", 0.324, 0.9936, 0.0096], ["N", 0.173, 0.1808, 0.0094], ["N", 0.3473, 0.5024, 0.0138], ["N", 0.4958, 0.8223, 0.0087], ["N", 0.5011, 0.3331, 0.0099], ["N", 0.6775, 0.6659, 0.0086], ["N", 0.8305, 0.0026, 0.0101], ["N", 0.6588, 0.1644, 0.0092], ["N", 0.8372, 0.5031, 0.0132], ["N", 0.0027, 0.8513, 0.0136], ["N", 0.9947, 0.3295, 0.0124], ["Ga", 0.1699, 0.6695, 0.0463], ["Ga", 0.333, 0.0006, 0.0439], ["Ga", 0.1684, 0.1679, 0.0439], ["Ga", 0.3362, 0.5006, 0.0462], ["Ga", 0.5003, 0.8321, 0.0435], ["Ga", 0.4992, 0.3335, 0.0437], ["Ga", 0.667, 0.6663, 0.0435], ["Ga", 0.8328, 0.9997, 0.0439], ["Ga", 0.6651, 0.1662, 0.0436], ["Ga", 0.8308, 0.4996, 0.0465], ["Ga", 0.0, 0.8362, 0.0462], ["Ga", 0.9985, 0.3296, 0.0462], ["N", 0.0, 0.5, 0.0561], ["N", 0.1667, 0.8333, 0.0561], ["N", 0.0, 0.0, 0.0561], ["N", 0.1667, 0.3333, 0.0561], ["N", 0.3333, 0.6667, 0.0561], ["N", 0.3333, 0.1667, 0.0561], ["N", 0.5, 0.5, 0.0561], ["N", 0.6667, 0.8333, 0.0561], ["N", 0.5, 0.0, 0.0561], ["N", 0.6667, 0.3333, 0.0561], ["N", 0.8333, 0.6667, 0.0561], ["N", 0.8333, 0.1667, 0.0561], ["Ga", 0.0, 0.5, 0.0901], ["Ga", 0.1667, 0.8333, 0.0901], ["Ga", 0.0, 0.0, 0.0901], ["Ga", 0.1667, 0.3333, 0.0901], ["Ga", 0.3333, 0.6667, 0.0901], ["Ga", 0.3333, 0.1667, 0.0901], ["Ga", 0.5, 0.5, 0.0901], ["Ga", 0.6667, 0.8333, 0.0901], ["Ga", 0.5, 0.0, 0.0901], ["Ga", 0.6667, 0.3333, 0.0901], ["Ga", 0.8333, 0.6667, 0.0901], ["Ga", 0.8333, 0.1667, 0.0901], ["N", 0.1667, 0.6667, 0.1012], ["N", 0.3333, 1.0, 0.1012], ["N", 0.1667, 0.1667, 0.1012], ["N", 0.3333, 0.5, 0.1012], ["N", 0.5, 0.8333, 0.1012], ["N", 0.5, 0.3333, 0.1012], ["N", 0.6667, 0.6667, 0.1012], ["N", 0.8333, 1.0, 0.1012], ["N", 0.6667, 0.1667, 0.1012], ["N", 0.8333, 0.5, 0.1012], ["N", 0.0, 0.8333, 0.1012], ["N", 1.0, 0.3333, 0.1012], ["Ga", 0.1667, 0.6667, 0.1351], ["Ga", 0.3333, 1.0, 0.1351], ["Ga", 0.1667, 0.1667, 0.1351], ["Ga", 0.3333, 0.5, 0.1351], ["Ga", 0.5, 0.8333, 0.1351], ["Ga", 0.5, 0.3333, 0.1351], ["Ga", 0.6667, 0.6667, 0.1351], ["Ga", 0.8333, 1.0, 0.1351], ["Ga", 0.6667, 0.1667, 0.1351], ["Ga", 0.8333, 0.5, 0.1351], ["Ga", 0.0, 0.8333, 0.1351], ["Ga", 1.0, 0.3333, 0.1351], ["N", 0.0, 0.5, 0.1462], ["N", 0.1667, 0.8333, 0.1462], ["N", 0.0, 0.0, 0.1462], ["N", 0.1667, 0.3333, 0.1462], ["N", 0.3333, 0.6667, 0.1462], ["N", 0.3333, 0.1667, 0.1462], ["N", 0.5, 0.5, 0.1462], ["N", 0.6667, 0.8333, 0.1462], ["N", 0.5, 0.0, 0.1462], ["N", 0.6667, 0.3333, 0.1462], ["N", 0.8333, 0.6667, 0.1462], ["N", 0.8333, 0.1667, 0.1462], ["Ga", 0.0, 0.5, 0.1802], ["Ga", 0.1667, 0.8333, 0.1802], ["Ga", 0.0, 0.0, 0.1802], ["Ga", 0.1667, 0.3333, 0.1802], ["Ga", 0.3333, 0.6667, 0.1802], ["Ga", 0.3333, 0.1667, 0.1802], ["Ga", 0.5, 0.5, 0.1802], ["Ga", 0.6667, 0.8333, 0.1802], ["Ga", 0.5, 0.0, 0.1802], ["Ga", 0.6667, 0.3333, 0.1802], ["Ga", 0.8333, 0.6667, 0.1802], ["Ga", 0.8333, 0.1667, 0.1802], ["N", 0.1667, 0.6667, 0.1913], ["N", 0.3333, 1.0, 0.1913], ["N", 0.1667, 0.1667, 0.1913], ["N", 0.3333, 0.5, 0.1913], ["N", 0.5, 0.8333, 0.1913], ["N", 0.5, 0.3333, 0.1913], ["N", 0.6667, 0.6667, 0.1913], ["N", 0.8333, 1.0, 0.1913], ["N", 0.6667, 0.1667, 0.1913], ["N", 0.8333, 0.5, 0.1913], ["N", 0.0, 0.8333, 0.1913], ["N", 1.0, 0.3333, 0.1913], ["H", 0.3333, 1.0, 0.2089], ["H", 0.1667, 0.1667, 0.2089], ["H", 0.3333, 0.5, 0.2089], ["H", 0.5, 0.8333, 0.2089], ["H", 0.6667, 0.6667, 0.2089], ["H", 0.6667, 0.1667, 0.2089], ["H", 0.8333, 0.5, 0.2089], ["H", 0.0, 0.8333, 0.2089], ["H", 1.0, 0.3333, 0.2089], ["O", 0.9937, 0.2138, 0.5103], ["O", 0.3438, 0.9622, 0.6849], ["O", 0.4907, 0.1732, 0.5891], ["O", 0.1536, 0.8204, 0.5204], ["O", 0.9719, 0.6635, 0.6737], ["O", 0.3868, 0.8367, 0.7542], ["Ba", 0.0344, 0.4867, 0.6004], ["Ba", 0.2956, 0.0414, 0.8478], ["O", 0.6841, 0.5226, 0.5637], ["Ba", 0.4117, 0.5981, 0.7197], ["O", 0.4654, 0.706, 0.6354], ["O", 0.0185, 0.0296, 0.9673], ["Ba", 0.086, 0.5712, 0.8263], ["O", 0.7846, 0.941, 0.6202], ["O", 0.691, 0.8346, 0.965], ["O", 0.1665, 0.6848, 0.5724], ["O", 0.6322, 0.3356, 0.7599], ["Ba", 0.9871, 0.2026, 0.789], ["O", 0.1998, 0.0031, 0.7276], ["Ba", 0.3975, 0.2692, 0.7385], ["Ba", 0.0324, 0.9564, 0.5323], ["O", 0.7973, 0.306, 0.6888], ["O", 0.5381, 0.7035, 0.5661], ["Ba", 0.1334, 0.6168, 0.761], ["Ba", 0.3603, 0.4562, 0.6624], ["Ba", 0.3661, 0.4053, 0.7918], ["O", 0.6807, 0.0058, 0.9216], ["Ba", 0.294, 0.7628, 0.6592], ["O", 0.4836, 0.4819, 0.5197], ["O", 0.0019, 0.4639, 0.8653], ["Ba", 0.9126, 0.2141, 0.6611], ["O", 0.8435, 0.1939, 0.9667], ["O", 0.1128, 0.4662, 0.667], ["Y", 0.0366, 0.9646, 0.7556], ["O", 0.885, 0.937, 0.7862], ["Y", 0.5644, 0.1312, 0.6825], ["O", 0.8309, 0.3425, 0.5701], ["O", 0.2203, 0.6765, 0.7111], ["O", 0.7839, 0.1664, 0.764], ["Ba", 0.1457, 0.9071, 0.9452], ["Ba", 0.2278, 0.3785, 0.5401], ["Ba", 0.7787, 0.7535, 0.5927], ["O", 0.0165, 0.949, 0.5755], ["Y", 0.8489, 0.033, 0.9456], ["O", 0.836, 0.6948, 0.5192], ["Ba", 0.9951, 0.4952, 0.9519], ["O", 0.428, 0.2011, 0.8134], ["Ba", 0.6646, 0.8884, 0.7614], ["O", 0.2107, 0.2017, 0.6359], ["O", 0.9134, 0.4923, 0.7317], ["O", 0.0735, 0.8127, 0.7719], ["O", 0.2782, 0.1704, 0.5193], ["O", 0.0166, 0.1592, 0.9191], ["Ba", 0.7666, 0.1504, 0.5403], ["Ba", 0.415, 0.5425, 0.6003], ["O", 0.1857, 0.1817, 0.769], ["Ba", 0.6184, 0.1901, 0.944], ["Ba", 0.9405, 0.5675, 0.5428], ["O", 0.2226, 0.8483, 0.8217], ["Ba", 0.3736, 0.7862, 0.5433], ["O", 0.5828, 0.6768, 0.6822], ["Y", 0.7405, 0.2719, 0.7366], ["O", 0.8682, 0.6038, 0.6119], ["O", 0.28, 0.9513, 0.627], ["O", 0.3199, 0.3496, 0.7024], ["O", 0.6861, 0.8569, 0.5202], ["Ba", 0.7776, 0.6017, 0.7621], ["Y", 0.6667, 0.8388, 0.6546], ["Ba", 0.3295, 0.982, 0.7852], ["O", 0.4892, 0.2444, 0.6615], ["Ba", 0.8213, 0.7435, 0.7001], ["O", 0.7715, 0.2904, 0.6234], ["O", 0.893, 0.9253, 0.6685], ["O", 0.1677, 0.462, 0.7949], ["Ba", 0.5131, 0.2644, 0.5419], ["O", 0.7421, 0.343, 0.5178], ["O", 0.4601, 0.9597, 0.9663], ["Ba", 0.0146, 0.8371, 0.6415], ["O", 0.853, 0.5438, 0.8032], ["O", 0.8373, 0.8528, 0.7373], ["Y", 0.3267, 0.9052, 0.7221], ["O", 0.5366, 0.1165, 0.7203], ["O", 0.4764, 0.506, 0.9658], ["Ba", 0.2319, 0.9231, 0.5849], ["O", 0.0453, 0.9317, 0.8573], ["Ba", 0.7436, 0.458, 0.6513], ["Ba", 0.0104, 0.6442, 0.8938], ["Y", 0.3953, 0.1934, 0.6276], ["O", 0.517, 0.0346, 0.5215], ["O", 0.7214, 0.4061, 0.9691], ["Y", 0.0138, 0.5274, 0.6958], ["O", 0.0002, 0.7131, 0.977], ["Ba", 0.2093, 0.1013, 0.6854], ["O", 0.5432, 0.4177, 0.618], ["O", 0.625, 0.0075, 0.6605], ["Y", 0.6918, 0.3887, 0.594], ["O", 0.1756, 0.366, 0.5821], ["O", 0.1988, 0.491, 0.9776], ["Ba", 0.4565, 0.7861, 0.9402], ["O", 0.8441, 0.4137, 0.9166], ["O", 0.3391, 0.1613, 0.9649], ["O", 0.9143, 0.7945, 0.9192], ["O", 0.1829, 0.7082, 0.9277], ["Ba", 0.0347, 0.1401, 0.6037], ["Ba", 0.6065, 0.0345, 0.6153], ["Ba", 0.2316, 0.2944, 0.9494], ["O", 0.5081, 0.5504, 0.7567], ["Ba", 0.9615, 0.8086, 0.8149], ["O", 0.2515, 0.5839, 0.5166], ["Ba", 0.726, 0.6212, 0.9485], ["Ba", 0.6804, 0.2945, 0.8004], ["Y", 0.64, 0.654, 0.5387], ["Ba", 0.9125, 0.9472, 0.8898], ["Ba", 0.8891, 0.2645, 0.8924]]}, "definitions": "The barrier for holes is the channel's valence edge less the insulator's, and that for electrons is the insulator's conduction edge less the channel's. By our own rule, the glass's valence edge passes over one filled level for every 20 anions, which in oxides usually puts it 0.2 to 0.7 eV under the highest, and with nitrogen can put it further. Its conduction edge passes over up to as many empty levels that are spread over fewer than ten atoms.", "run_times": ["r²SCAN and HSE06 on the channel's crystal (4 atoms): 11 s on 16 vCPUs (Intel Xeon).", "melt, quench and vibrations of the glass with PET-MAD, 6 runs (84 atoms): 1,145 to 1,856 s each on 4 vCPUs (AMD EPYC).", "r²SCAN relaxation of the glass in the DFT code, 6 runs (84 atoms): 411 to 966 s each on 16 vCPUs (Intel Xeon).", "levels of the glass in the DFT code, once with HSE06 and twice with dielectric-dependent PBE0, 6 runs (84 atoms): 288 to 1,102 s each on 16 vCPUs (Intel Xeon).", "melt and quench of the insulator on the channel with PET-MAD, 10 runs (282 atoms): 935 to 1,796 s each on 16 vCPUs (AMD EPYC, Intel Xeon).", "r²SCAN relaxation of the stack in the DFT code, 10 runs (372 atoms): 709 to 2,861 s each on 16 vCPUs (Intel Xeon)."]}